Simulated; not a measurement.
{"formula": "Er6CoTe2", "space_group": "Amm2", "property": "magnetic ground state among collinear orders", "method": {"name": "r²SCAN+rVV10", "program": "our DFT code", "known_error": "On metals of V to Ni other than oxides and halides in our tests, it told rightly whether a magnet has a net moment or is an antiferromagnet in 82 of 96, made strong magnets' net moments 14% too large on average, and gave moments to 13 of 22 that have no magnetic order. Its competing phases and elements may have used one too. Put on one zero, their energies agreed within 0.13 meV per atom in nine of ten, but about one magnetic run in fifty ended in another state."}, "notes": ["The moments are spins alone, and a site's is that within a sphere whose radius is about 0.4 of its atom's shortest bond.", "A label such as Er3 counts that element's sites, in the structure's order.", "Er is calculated as trivalent, with its 4f electrons held in the core, so their moment and levels are left out. Its PAW file is pslibrary's, regenerated with an added f projector that was set by agreement with VASP.", "The runs with spin–orbit coupling and without it were VASP's, in r²SCAN, since our DFT code can't add it with our PAW files that hold 4f electrons in the core.", "r²SCAN+rVV10 can give a metal moments that are too large, or that the real one lacks, and can choose the wrong order."], "caution": "Some of these results are doubtful; see the notes after them.", "values": {"magnetic_order_without_4f_moments": "antiferromagnetic", "kind_of_order_is_decided_in_this_method": false, "net_moment_without_4f_moments_μB_per_formula_unit": 0.0, "site_moments_without_4f_moments_μB": {"Er3": [0.04, -0.04], "Er1": [0.04, -0.04], "Co": [0.8, -0.8]}, "list_of_orders": [{"order": "the ground state's order (spins opposed in none of the Co–Co pairs at 3.90 Å and 2/3 at 8.17 Å)", "energy_meV_per_magnetic_atom": -1.0}, {"order": "parallel spins", "energy_meV_per_magnetic_atom": 0}, {"order": "spins opposed in none of the Co–Co pairs at 3.90 Å and 1/3 at 8.17 Å", "energy_meV_per_magnetic_atom": 0.7}, {"order": "spins opposed in half of the Co–Co pairs at 3.90 Å and 2/3 at 8.17 Å", "energy_meV_per_magnetic_atom": 21}, {"order": "spins opposed in all of the Co–Co pairs at 3.90 Å and 2/3 at 8.17 Å (0.5 μB on Co)", "energy_meV_per_magnetic_atom": 45}]}, "structure": {"cell": {"a": 3.888, "b": 14.305, "c": 8.11}, "sites": [["Er", "2a", 0, 0, 0], ["Er", "2b", 0.5, 0, 0.379], ["Er", "4d", 0, 0.1999, 0.4098], ["Er", "4e", 0.5, 0.1197, 0.7234], ["Co", "2a", 0, 0, 0.6365], ["Te", "4e", 0.5, 0.1653, 0.1089]], "relaxed_in": "r²SCAN+rVV10", "starting_structure": "a calculated one from the Materials Project"}, "ground_state": {"method": "r²SCAN+rVV10", "program": "our DFT code", "energy_above_hull_meV_per_atom": 6}, "notes_on_the_results": {"notes": ["By their coarse meshes of k-points, the list's energies can be several meV off.", "The crystal's relaxation began in space group P-62m with 9 atoms in the primitive cell, and didn't keep that symmetry.", "The magnetic order is undecided, since the lowest states are too close to rank with confidence. One of them has a net moment of 1.3 μB per formula unit, and the values are for another. Spins are parallel out to 8.11 Å, and opposed in all of the Co–Co pairs at 8.22 Å and in none at 8.99 Å. The spins form alternating (010) layers, 7.2 Å apart. In the usual hexagonal axes of the undistorted crystal, they are (100) layers.", "This is the lowest state found from seven collinear starts. The list's distances and energies, per Co, are from rougher runs with fewer k-points, on the structure to which parallel spins first relaxed. With the two compared states relaxed and with the full k-points, this state lies 2.7 meV per Co below parallel spins. The list leaves out further states, from +47 up.", "Parallel spins gain 12.0 meV per Co by a distortion that changes the crystal's symmetry, to which an opposed order led, and the comparison allows for that.", "Its bands and formation energy have no values with spin–orbit coupling, since the run with it ended with other moments than the run without, which may or may not be the coupling's doing.", "The sizes of their spin moments in μB with the coupling, and in brackets without it, are: Co 0.08 (0.80)."]}}